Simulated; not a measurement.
{"formula": "La2AlVO6", "space_group": "P2_1/c", "property": "dielectric response", "method": {"name": "r²SCAN+U (U = 1 eV on V) finite displacements for the vibrations and the Born charges, by forces and Berry phases, and HSE06 perturbation theory for the electronic permittivity, at 0 K, in its magnetic order", "program": "dft", "known_error": "In our tests of this method on magnetic insulators in which HSE06 gave a value, most of them with a U, the electronic permittivity was typically 5% from the measured one (12 crystals, whose mean errors reached 10%), and the static one typically 7% (15, many measured at room temperature, whose mean errors reached 21%)."}, "notes": ["Perturbation theory here doesn't take r²SCAN with spin, so the electronic permittivity is HSE06's, on the same structure.", "The indices and the reflectance, at normal incidence, hold well below the gap and above the vibrations, and the polarisability is by Clausius and Mossotti's relation. A single permittivity is a mean over directions, and the single index and the reflectance follow from the mean electronic permittivity. The principal indices are listed lowest first, and the birefringence is their spread.", "Tensors have x along a and y in the plane of a and b, and a Born tensor is that of the atom at its site's listed position, with a row for each direction of the field. An element's sites are numbered in the structure's order.", "The listed frequencies are harmonic, at Γ and transverse, with each degenerate set given once. Stability away from Γ wasn't calculated.", "The remaining notes are on the crystal's structure and ground state.", "In our tests on oxides, the gap in r²SCAN with a U missed measured ones by 0.5 eV on average, and was about as often too wide as too narrow.", "r²SCAN+U can choose the wrong magnetic order, or give one to a crystal that really has none."], "caution": "Some of these results are doubtful; see the notes after them.", "structure": {"cell": {"a": 5.454, "b": 5.414, "c": 9.53, "beta": 124.85}, "sites": [["La", "4e", 0.2469, 0.0123, 0.7497], ["Al", "2a", 0, 0, 0], ["V", "2d", 0.5, 0, 0.5], ["O", "4e", 0.1974, 0.2394, 0.4672], ["O", "4e", 0.2266, 0.7302, 0.4669], ["O", "4e", 0.3028, 0.0043, 0.2398]], "relaxed_in": "r²SCAN+U (U = 1 eV on V)", "starting_structure": "a calculated one from the Alexandria database"}, "values": {"static_permittivity": 25.6, "electronic_permittivity": 4.52, "ionic_permittivity": 21.1, "refractive_index": 2.13, "principal_refractive_indices": [2.083, 2.133, 2.161], "birefringence": 0.078, "reflectance_below_the_gap": 0.13, "electronic_polarisability_Å3_per_formula_unit": 14.9, "static_permittivity_tensor": [[25.0, 0, 1.3], [0, 30.1, 0], [1.3, 0, 21.8]], "electronic_permittivity_tensor": [[4.66, 0, 0.05], [0, 4.55, 0], [0.05, 0, 4.35]], "born_charges_e": [{"site": "La", "mean": 4.37, "tensor": [[4.62, 0.12, 0.11], [0.05, 4.31, 0], [-0.06, 0.03, 4.17]]}, {"site": "Al", "mean": 3.41, "tensor": [[3.51, 0.03, -0.01], [0.02, 3.43, 0.04], [0, 0.01, 3.3]]}, {"site": "V", "mean": 3.23, "tensor": [[3.62, -0.02, 0.09], [0.08, 3.5, 0.02], [0.54, 0.07, 2.58]]}, {"site": "O1", "mean": -2.59, "tensor": [[-2.85, 0.29, -0.12], [0.32, -2.69, 0.06], [-0.14, 0.02, -2.22]]}, {"site": "O2", "mean": -2.59, "tensor": [[-2.74, -0.29, -0.11], [-0.3, -2.81, -0.14], [-0.13, -0.12, -2.21]]}, {"site": "O3", "mean": -2.52, "tensor": [[-2.6, 0.08, 0.09], [0.07, -2.27, 0.02], [0.06, 0.01, -2.67]]}], "infrared_active_frequencies_cm-1": [87, 120, 136, 153, 172, 180, 202, 205, 257, 266, 292, 310, 316, 324, 330, 340, 342, 363, 372, 376, 389, 443, 455, 456, 479, 485, 544, 581, 582, 593, 597, 618, 624], "permittivity_that_each_adds": [0.0, 0.03, 1.05, 5.11, 4.15, 4.16, 0.04, 0.0, 0.02, 0.08, 0.0, 0.0, 0.01, 0.0, 0.58, 1.61, 0.3, 0.7, 0.05, 0.87, 0.5, 0.43, 0.45, 0.37, 0.01, 0.0, 0.0, 0.2, 0.01, 0.0, 0.22, 0.0, 0.16], "other_optical_frequencies_cm-1": [44, 78, 91, 104, 131, 137, 142, 161, 177, 237, 250, 315, 350, 379, 409, 439, 462, 510, 513, 516, 523, 631, 738, 750], "highest_polar_longitudinal_frequency_cm-1": 740}, "ground_state": {"method": "r²SCAN+U", "program": "dft", "energy_above_hull_meV_per_atom": 9, "magnetic_order": "antiferromagnetic"}, "notes_on_the_results": {"notes": ["Of the 21.1 that the ions add to the mean permittivity, 5.11 comes from the vibration at 153 cm⁻¹ (kinetic energy 44% La, 38% O and 13% V), 4.16 from that at 180 cm⁻¹ (39% O, 37% La and 16% V) and 4.15 from that at 172 cm⁻¹ (42% O, 37% La and 15% V). The lowest vibration that adds 0.1 or more is at 136 cm⁻¹ (83% La), and adds 1.05. The polar vibrations' mean frequency, weighted by what each adds and taken over inverse squares, is 189 cm⁻¹.", "The lowest optical vibration's kinetic energy is 66% La and 34% O, and the highest one's 100% O.", "Where the gap without exact exchange is narrow or closed, as it is here, HSE06's electronic permittivity can be far off.", "The structure's symmetry forbids piezoelectricity.", "For comparison, the crystal was relaxed again and calculated wholly in PBEsol, with a U of 2.4 eV on V. Its volume there is 1.4% smaller. Its gap on the k-mesh is then 1.32 eV. That gives a mean electronic permittivity of 5.36 and a static one of 25.8, with the lowest vibration at 60 cm⁻¹. That relaxation, and any run in PBEsol with phonons or Berry phases, count in this record's times, but not in its values."]}, "run_times": {"this_property": ["r²SCAN+U finite-difference Γ-point phonons with their ground state (20 atoms, 96 k-points, spin-polarised): 18 min on 16 vCPUs (AMD EPYC).", "r²SCAN+U single point with Berry-phase polarisation, 31 runs (20 atoms, 245 k-points, spin-polarised): 44 s to 2.6 min each on 16 vCPUs, summing to 47 min.", "HSE06 single point (20 atoms, 36 k-points, spin-polarised): 13 min on 16 vCPUs (AMD EPYC).", "HSE06 DFPT permittivity and Born charges with their ground state (20 atoms, 36 k-points, further k-points of its own for the field's response, spin-polarised): 6.7 min on 32 vCPUs (AMD EPYC).", "PBEsol+U single point, 4 runs (20 atoms, spin-polarised): from 11 s (24 k-points, light settings) to 24 s (36 k-points) on 4 vCPUs (AMD EPYC), summing to 66 s.", "PBEsol+U single point (20 atoms, 200 k-points, spin-polarised): 36 s on 16 vCPUs (AMD EPYC).", "PBEsol+U search for the lowest filling of the orbitals, 2 runs (20 atoms, 12 k-points, spin-polarised, light settings): 14 to 75 s each on 4 vCPUs (AMD EPYC).", "PBEsol+U relaxation (20 atoms, 36 k-points, spin-polarised, 10 steps): 34 s on 16 vCPUs (AMD EPYC).", "PBEsol+U single point with band energies, 2 runs (20 atoms, 200 k-points, spin-polarised): 25 s (bands at 14 k-points) and 42 s (bands at 152 k-points) on 16 vCPUs (AMD EPYC).", "PBEsol+U DFPT Γ-point phonons, permittivity and Born charges with their ground state (20 atoms, 96 k-points, 384-point k-mesh for the field's response in a reduced basis, spin-polarised): 25 min on 32 vCPUs (Intel Xeon).", "Together these used 38 vCPU-hours."]}}